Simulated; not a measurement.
{"formula": "TiNiSi", "space_group": "F-43m", "property": "effective masses", "method": {"name": "r²SCAN without spin–orbit coupling or phonons, as the bare bands' conductivity masses, averaged over each edge's carriers at 300 K", "program": "The DFT code and BoltzTraP2 26.3.1", "known_error": "We have no test on the edges of a gap that may lie between d levels, whose masses depend strongly on the functional."}, "notes": ["The distance to the next band is the least at one k-point, among the states within 0.1 eV of the edge.", "Coordinates of k are in the reciprocal axes of the conventional cell.", "The remaining notes are on the crystal's structure and ground state.", "In an intermetallic compound, boride, carbide or silicide of a transition metal, the gap in r²SCAN can be too wide as well as too narrow."], "structure": {"cell": {"a": 5.541}, "sites": [["Ti", "4a", 0, 0, 0], ["Ni", "4c", 0.25, 0.25, 0.25], ["Si", "4b", 0.5, 0.5, 0.5]], "relaxed_in": "r²SCAN", "starting_structure": "a calculated one from the Alexandria database"}, "values": {"electron_mass_mₑ": 0.96, "electron_density_of_states_mass_mₑ": 2.4, "effective_density_of_conduction_states_at_300_K_per_cm3": 9.3e+19, "conduction_bottom_at": "X", "distance_to_the_next_conduction_band_eV": 0.64, "hole_mass_mₑ": 1.4, "hole_density_of_states_mass_mₑ": 7.2, "effective_density_of_valence_states_at_300_K_per_cm3": 4.9e+20, "valence_top_at": "near k = (0.13, 0.12, 0)", "distance_to_the_next_valence_band_eV": 0.0}, "ground_state": {"method": "r²SCAN", "program": "dft", "energy_above_hull_meV_per_atom": 47, "magnetic_order": "none"}, "notes_on_the_results": {"notes": ["The remaining notes are on the crystal's structure and ground state.", "The crystal lies 47 meV per atom above another structure of this formula, a measured one (COD 2310665) in space group Pnma."]}, "run_times": {"this_property": ["r²SCAN single point with band energies, 7 runs (3 atoms, 8×8×8 k-mesh): from 4 s (bands at 1 k-point) to 8 s (bands at 320 k-points) on 4 vCPUs (AMD EPYC), summing to 45 s.", "BoltzTraP2, band interpolation and Boltzmann transport (3 atoms, 4 bands, 554 irreducible k-points): 50 s on 4 vCPUs (AMD EPYC).", "Together these used 6.3 vCPU-minutes."]}}